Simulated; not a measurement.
{"formula": "YSeF", "space_group": "P2_1/m", "property": "point defect", "of": {"defect": "Se vacancy", "site": ["Se", "2e", 0.1602, 0.25, 0.9885]}, "method": {"name": "r²SCAN supercell at one k-point, searched from several starting structures in PBEsol, corrected for its size, and set against HSE06's band edges", "program": "VASP 6.6.1, with our DFT code for the band edges and the permittivity, and pydefect 0.10.1 for the correction", "known_error": "Seven anion vacancies' levels were 0.6 eV from measured ones on average; formation energies were 0.5 eV off for Schottky and Frenkel pairs, nearly all in halides, and a like calculation of neutral oxygen vacancies was 0.8 eV off."}, "notes": ["The remaining notes are on the crystal's structure and ground state.", "The gap in r²SCAN is typically 20 to 30% too narrow, by our tests."], "caution": "Some of these results are doubtful; see the notes after them.", "structure": {"cell": {"a": 9.982, "b": 4.086, "c": 13.033, "beta": 104.73}, "sites": [["Y", "2e", 0.0389, 0.25, 0.3799], ["Y", "2e", 0.377, 0.25, 0.8864], ["Y", "2e", 0.5443, 0.25, 0.3726], ["Y", "2e", 0.8831, 0.25, 0.8609], ["Se", "2e", 0.1602, 0.25, 0.9885], ["Se", "2e", 0.3289, 0.25, 0.4819], ["Se", "2e", 0.5868, 0.25, 0.7708], ["Se", "2e", 0.7579, 0.25, 0.2642], ["F", "2e", 0.0859, 0.25, 0.2062], ["F", "2e", 0.5503, 0.25, 0.0444], ["F", "2e", 0.9128, 0.25, 0.6935], ["F", "2e", 1.0189, 0.25, 0.5501]], "relaxed_in": "r²SCAN", "starting_structure": "a calculated one from the Materials Project"}, "values": {"host_band_gap_eV": 3.05, "stable_charges": [2, 1, 0], "further_charges_may_be_stable": true, "transition_levels": [{"charges": "+2/+1", "above_valence_band_eV": 2.21, "below_conduction_band_eV": 0.84, "kind": "electron localised at the defect"}, {"charges": "+1/0", "above_valence_band_eV": null, "below_conduction_band_eV": null}], "formation_energy_with_fermi_level_at_valence_band_top_eV": {"+2": -2.35, "+1": -0.13, "0": 2.48}, "formation_energy_with_fermi_level_in_mid_gap_eV": 0.71, "growth_for_these_energies": {"favours_the_defect": "most", "chemical_potentials_from_elements_at_0_K_eV": {"Se": -2.5}, "in_equilibrium_with": ["the phases into which the crystal would decompose, in its place", "solid Y₂Se₃ from the Materials Project", "solid Y₃Se₄ (structure by analogy)"]}, "opposite_growth": {"chemical_potentials_from_elements_at_0_K_eV": {"Se": 0.0}, "in_equilibrium_with": ["the phases into which the crystal would decompose, in its place", "elemental Se"], "adds_to_formation_energy_eV": 2.5}, "unpaired_electrons": {"+2": 0, "+1": 1, "0": 0}, "capture_of_a_carrier": {"charge_before": 1, "captures": "hole", "zero_phonon_line_eV": 2.21, "relaxation_energy_eV": 0.78, "mean_phonon_energy_meV": 25, "huang_rhys_factor": 30.9, "classical_barrier_to_nonradiative_capture_eV": 0.67, "emission_peak_if_radiative_eV": 1.44, "emission_width_at_300_K_eV": 0.49}}, "ground_state": {"method": "r²SCAN", "program": "our DFT code", "energy_above_hull_meV_per_atom": 12, "magnetic_order": "none"}, "notes_on_the_results": {"notes": ["Charges from +2 to 0 were calculated, in a supercell of 72 atoms whose images lie 10.0 Å apart. There, at one mean-value k-point, away from Γ, VASP relaxed nine defect structures with PBEsol, and then, with r²SCAN, the best at each charge that the defect held. A relaxation stops, often at its first step in the second functional, once it is predicted to gain under 4 meV more in the first or 8 meV in the second, and that gain is counted. One that runs out of steps may have up to 50 meV left. The size correction (after Kumagai and Oba) uses a static permittivity of 12.8 to 13.7 by axis. Of three sites it is on the one that is lowest at a charge of +2, by 0.57 and 0.99 eV in PBEsol. Its other charges were started only there, and on another site its levels may differ. Of the four sites that Se has, only three were calculated.", "Aligned by the mean electrostatic potential, HSE06's valence-band top lies 0.29 eV below r²SCAN's, and its conduction-band bottom 0.19 eV above r²SCAN's, whose gap is 2.58 eV with the supercell's settings. Unless it is said below, a deep level stays put while those edges move, so its depth changes by that edge's shift.", "At the level (+2/+1) the electron is localised on and around one Y (one with 3 F and 3 Se neighbours). Its energy is taken from the orbital that it fills, in the distorted cell with that orbital empty, since r²SCAN would spread it out, and moves with the conduction-band bottom from r²SCAN to HSE06. The level (+1/0) isn't settled, since if the localised electron comes out too deep, it comes out too near the conduction band. The crossing (+2/0) doesn't depend on that, and lies 2.41 eV above the valence-band top.", "At a charge of +2, one F atom nearby moves 1.9 Å towards the site, and then has 2 Y at 2.25 Å. At a charge of 0, its 4 nearest Y (at first 2.81 to 2.94 Å away) move about 0.1 Å inwards, and its nearest F (at first 3.11 Å away) moves about 0.2 Å inwards. At a charge of +1 the defect has the localised electron. 35% of its orbital is on one Y, with 30% on another Y, 4.9 Å away. The first Y's 3 bonds to F, of 2.25 to 2.29 Å, lengthen by between 0.02 and 0.05 Å, and its 3 bonds to Se, of 2.72 to 2.88 Å, lengthen by between 0.02 and 0.12 Å. The Y moves 0.23 Å relative to those neighbours. Farther out, one F at 4.03 Å moves most, by 0.44 Å.", "These energies put the crystal 12 meV per atom above its competing phases of other formulas, which is within the functional's error, so it is taken as level with them, which narrows the chemical potentials' range or fixes them.", "At a charge of +1 the defect can capture a hole from the valence-band top, which frees 2.21 eV. The atoms then move, by 4.2 amu^½ Å in mass-weighted distance, and give 0.78 eV to phonons, so the emission peaks at 1.44 eV. Of that relaxation, 0.22 eV is the correction for the cell's size, mostly for the ions' polarisation beyond it. The motion and its forces are only those within the cell. By the forces that set off that motion, the phonons' mean energy is 25 meV, and so the Huang–Rhys factor is 31. That makes the band 0.33 eV wide at half its height in the cold, and 0.49 eV at 300 K. The two states' parabolas cross 0.67 eV up, which is the classical barrier to capture without light. Any error in HSE06's gap passes into these energies. Stiff modes rule the phonons' mean energy, so the Huang–Rhys factor is a lower bound. In our tests in GaN, this method's emission peaks were 0.15 to 0.9 eV too low.", "No run was made at a negative charge, since the search stops where PBEsol shows no level of the defect's own for more electrons, so such a state isn't ruled out.", "With the Fermi level at the valence-band top, F on Se's site and a distant vacancy of F together cost 1.5 eV less, so there this vacancy may turn into such a pair.", "These numbers aren't settled, and are only for information. Counted from the valence-band top, the runs put the level (+1/0) at 2.61 eV.", "F₂ is taken as no richer than at 1000 K and 1 bar, and all else is at 0 K. With the Fermi level less than 1.17 eV above the valence-band top its energy is below zero, so it would form until it had pushed the Fermi level back.", "The charge +1 is stable by only 0.20 eV, which is within this method's error, so it may not be stable at all. Only the nearest neighbours are listed, so longer bonds may be left out. HSE06 often makes so wide a gap too narrow, by a few tenths of an eV or, in the widest, by over 2 eV, so levels may lie further from one edge or both than is given, and one just inside the true gap may be missed. The edges' error also passes into the formation energies of charged states, and of those with a shallow or localised carrier."]}, "run_times": {"this_property": ["Our DFT code, r²SCAN single point (24 atoms, 18 k-points): 19 s on 4 vCPUs (AMD EPYC).", "Our DFT code, HSE06 single point with band energies (24 atoms, 18 k-points, bands at 2 k-points): 4.5 min on 16 vCPUs (AMD EPYC).", "Our DFT code, r²SCAN single point with band energies (24 atoms, 36 k-points, bands at 4 k-points): 11 s on 16 vCPUs (AMD EPYC).", "Our DFT code, r²SCAN DFPT Γ-point phonons, permittivity and Born charges with their ground state (24 atoms, 36 k-points, further k-points of its own for the field's response): 3.0 min on 16 vCPUs (AMD EPYC).", "pydefect, finite-size charge corrections, 13 runs: 2 to 7 s each on 4 vCPUs (AMD EPYC), summing to 47 s.", "Its runs, timed or not, include those on the perfect crystal, and any on an element, but not those behind its hull of competing phases."]}}